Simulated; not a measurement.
{"series": "Pd at charge +1 in amorphous films", "what_changes": "the film", "about": "These values are gathered from the members' own records, and the series may have further members that aren't given here. A pair of members is compared in the methods that have both. The methods disagree on it if two put it in opposite orders, each by more than any stated margin, and it's otherwise too close to tell if one is within that margin. Signs are counted likewise. A percentage is null where the mean size is within the margin. Agreement between methods doesn't show that they're right.", "quantities": [{"quantity": "the barrier to moving 10 Å from the lowest site, in eV", "methods_and_checks": ["Plane-wave PAW DFT, at Γ, as means over one to four periodic amorphous cells. The cells were quenched by a learned potential, or built by bond switching with an assumed chemistry and annealed by one, and then relaxed by DFT. r²SCAN found the structures. The other methods are single points at its lowest sites and its one or two highest tops, and may themselves prefer others. DD-PBE0 is PBE0 with 1/ε∞ of exact exchange. The guest is one added atom, and a charge is the whole cell's. The barriers missed their check, as singly charged ions' barriers in SiO₂ and As₂Se₃ were about a quarter too low, and most other films and charges are unchecked. Cells scatter by about 20%, and barriers over 2.8 eV are usually too high, as lower chains are missed."], "members": [{"member": "amorphous GeO₂", "note": "r²SCAN's cells give 0.82 and 0.88. Some have doubts on their state or path.", "r²SCAN": 0.85, "r²SCAN+rVV10": 0.85, "PBEsol": 0.86, "HSE06": 0.84, "DD-PBE0": 0.81}, {"member": "amorphous MgAl₂O₄", "note": "Some have doubts on their state or path.", "r²SCAN": 2.29, "r²SCAN+rVV10": 2.31, "PBEsol": 2.11, "HSE06": 2.29, "DD-PBE0": 2.31}, {"member": "amorphous SiO₂ with one OH group to six Si", "r²SCAN": 1.0, "r²SCAN+rVV10": 1.01, "PBEsol": 0.98, "HSE06": 0.96, "DD-PBE0": 0.98}, {"member": "amorphous TiSi₂O₆", "r²SCAN+rVV10": 0.83, "PBEsol": 0.96, "HSE06": 0.83, "DD-PBE0": 0.84}, {"member": "amorphous Y₂Si₂O₇", "note": "Some have doubts on their state or path.", "r²SCAN": 2.8, "r²SCAN+rVV10": 2.8, "HSE06": 2.72, "DD-PBE0": 2.73}, {"member": "amorphous ZrO₂", "r²SCAN": 2.53, "r²SCAN+rVV10": 2.52, "PBEsol": 2.21, "HSE06": 2.61, "DD-PBE0": 2.6}, {"member": "amorphous ZrSiO₄", "r²SCAN": 1.46, "r²SCAN+rVV10": 1.45, "PBEsol": 1.13, "HSE06": 1.51, "DD-PBE0": 1.55}, {"member": "borophosphosilicate glass with three B and two P to 14 Si", "r²SCAN+rVV10": 1.47, "PBEsol": 1.39, "HSE06": 1.55, "DD-PBE0": 1.69}]}]}